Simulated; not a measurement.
{"formula": "CoAuS2", "space_group": "R-3m", "property": "relaxed structure and formation energy", "method": {"name": "r²SCAN", "program": "dft", "known_error": "On compounds other than oxides and halides in our tests, it missed measured formation enthalpies by 0.06 eV per atom and volumes by 1.6% on average. Its competing phases and elements may have used one too. Put on one zero, their energies agreed within 0.13 meV per atom in nine of ten, but about one magnetic run in fifty ended in another state."}, "notes": ["A learned potential took the relaxation's first steps, and DFT finished it. No distortion of lower symmetry was looked for, except any that an order of spins or orbitals brings, so the crystal may be unstable against one.", "The values with spin–orbit coupling rest on a further run, with no atom moved. All the others leave it out.", "The hull is built from a list of measured and predicted phases of these elements, in the same method. Most of those were relaxed by a learned potential and then loosely by DFT, which in a few left the potential's cell as it was.", "In our tests the cohesive energies of 22 transition metals missed by 0.4 eV per atom on average, and a compound carries its elements' errors in proportion.", "The formation energy is relative to ferromagnetic fcc Co (lower in r²SCAN than its usual form), fcc Au and orthorhombic S₈.", "Our list of phases has no other structure of this formula, so none was compared.", "With spin–orbit coupling a gap in r²SCAN is usually too narrow, so it needn't be nearer the real one than the gap without."], "caution": "Some of these results are doubtful; see the notes after them.", "values": {"formation_energy_eV_per_atom": -0.441, "energy_above_hull_meV_per_atom": 0, "cohesive_energy_eV_per_atom": 3.96, "band_gap_eV": 0.57, "gap_is_direct": false, "least_direct_gap_eV": 1.39, "density_g_per_cm3": 7.89, "volume_Å3_per_atom": 16.85, "magnetic_order": "none", "formation_energy_with_spin_orbit_eV_per_atom": -0.436, "band_gap_with_spin_orbit_eV": 0.47, "least_direct_gap_with_spin_orbit_eV": 1.38, "dimensions_of_bonding": 3, "is_polar": false, "nearest_neighbours_Å": {"Co–S": 2.25, "Au–S": 2.31}, "neighbours": {"Co": "6 S at 2.25 Å [CoS₆ octahedron, angles 83 to 97°]", "Au": "2 S at 2.31 Å (180° apart)", "S": "3 Co at 2.25 Å and 1 Au at 2.31 Å"}, "shortest_distances_of_other_pairs_Å": {"Co–Co": 3.36, "Au–Au": 3.36, "Co–Au": 3.96}, "lowest_mixture_of_other_formulas": [{"formula": "Co3S4", "space_group": "Fd-3m", "share_of_atoms": 0.438, "formation_energy_eV_per_atom": -0.541, "structure_is_from": "the Materials Project"}, {"formula": "Au2S", "space_group": "Pn-3m", "share_of_atoms": 0.375, "formation_energy_eV_per_atom": -0.112, "structure_is_from": "the Materials Project"}, {"formula": "CoS2", "space_group": "Pa-3", "share_of_atoms": 0.188, "formation_energy_eV_per_atom": -0.46, "structure_is_from": "the Materials Project"}], "energy_above_that_mixture_meV_per_atom": -76}, "structure": {"cell": {"a": 3.358, "c": 20.705}, "sites": [["Co", "3a", 0, 0, 0], ["Au", "3b", 0, 0, 0.5], ["S", "6c", 0, 0, 0.3883]], "relaxed_in": "r²SCAN", "before_relaxation": {"source": "a calculated one from the Open Quantum Materials Database", "space_group": "R-3m", "cell": {"a": 3.371, "c": 20.754}, "sites": [["Co", "3a", 0, 0, 0], ["Au", "3b", 0, 0, 0.5], ["S", "6c", 0, 0, 0.3873]]}}, "notes_on_the_results": {"notes": ["With a gap as narrow as this crystal's, r²SCAN can put the wrong valley lowest, as it does in Ge.", "Through its 6 S, Co shares edges with 6 Co. That count leaves out Au.", "The relaxed crystal is itself among the listed phases, one from OQMD.", "No lower state came from starting with parallel or opposed spins.", "The band gap is indirect, from the zone-boundary point k = (0, 0, 1.5) to a point near k = (0, 0.33, 0.87). The least direct gap lies at a point near k = (0.04, 0.26, 0.85). Here k is in the reciprocal axes of the conventional cell.", "At its size, the gap in r²SCAN is typically 20 to 40% too narrow, by our tests, and can be under half the real one."]}, "run_times": {"relaxation_and_ground_state": ["The learned potential PET-OMat, first guess at the structure, which DFT may not use (4 atoms): 7 s on 4 vCPUs (AMD EPYC).", "r²SCAN single point, 10 runs: from 6 s (4 atoms, 196 k-points, spin-polarised) to 31 s (8 atoms, 200 k-points, spin-polarised, light settings) on 4 vCPUs (AMD EPYC), summing to 2.1 min.", "r²SCAN relaxation (4 atoms, 338 k-points, 6 steps): 9 s on 4 vCPUs (AMD EPYC).", "r²SCAN single point with band energies, 3 runs (4 atoms, 432 k-points): from 7 s (bands at 26 k-points) to 16 s (bands at 214 k-points) on 4 vCPUs (AMD EPYC), summing to 32 s.", "r²SCAN+SOC single point with band energies, 2 runs (4 atoms, 256 k-points): 10 s (with a search for the band edges over many further k-points) and 11 s (bands at 12 k-points) on 4 vCPUs (AMD EPYC).", "Together these used 13 vCPU-minutes."]}}